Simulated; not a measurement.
{"formula": "Sr3Ni4Ga2", "space_group": "C2/m", "property": "orbital make-up of the electronic states", "method": {"name": "r²SCAN, with Löwdin's projections of the states", "program": "our DFT code", "known_error": "In our tests on 61 crystals, our DFT code and VASP agreed within 0.05 eV on a centre and 1 point on a share nine times in ten, but another choice of orbitals often changes a share by 10 to 60% of itself, and typically moves a centre by 0.1 eV, or by 0.3 for an early metal's d and 0.7 for a metal's p."}, "notes": ["Our DFT code projects the states on free atoms' orbitals, made orthogonal by Löwdin's method, and our own script averages over energy, so counts and shares are approximate.", "A shell's centre is the mean energy of the middle 80% of its filled states, over all its element's atoms, and its marks are the means around their 10% and 90% points. Its count includes its share of the bonds, so a formally empty shell has one too.", "Energies are from the Fermi level, and states are counted down to −12 eV, or −17 for Ga 4s and Ga 4p. A shell may have gaps between its marks, so its centre is a mean and needn't be a level. Weight in a distant band can pull a mark far out, and the centre too.", "Densities of states are of both spins, and are converged to about 5%, except beside narrow peaks and in dips. Those at the Fermi level are averaged over about 0.1 eV, so beside a steep edge they take in its tail.", "The rest of the states lies in shells that aren't named, such as most elements' outer s, or in no orbital, as between the atoms. Most metals' empty p shells aren't projected on, so their neighbours' counts and shares take in part of that weight.", "The empty d shell of Sr is projected on for the shares, and not for the counts.", "The d shell of Sr is wide enough to take in part of the neighbours' states, so its weight at the Fermi level can be too high."], "structure": {"cell": {"a": 10.903, "b": 4.145, "c": 8.513, "beta": 102.27}, "sites": [["Sr", "2a", 0, 0, 0], ["Sr", "4i", 0.3808, 0, 0.616], ["Ni", "4i", 0.1012, 0, 0.6594], ["Ni", "4i", 0.2535, 0, 0.9188], ["Ga", "4i", 0.318, 0, 0.2113]], "relaxed_in": "r²SCAN", "starting_structure": "a calculated one from the Open Quantum Materials Database"}, "values": {"filled_shells": {"Ni 3d": {"electrons_per_atom": 9.0, "centre_eV": -1.6, "lower_mark_eV": -2.7, "upper_mark_eV": -0.8}, "Ga 4s": {"electrons_per_atom": 1.5, "centre_eV": -6.73, "lower_mark_eV": -8.1, "upper_mark_eV": -2.5}, "Ga 4p": {"electrons_per_atom": 2.9, "centre_eV": -2.58, "lower_mark_eV": -4.3, "upper_mark_eV": -0.4}}, "states_at_the_fermi_level_per_eV_per_atom": 0.56, "mean_states_per_eV_per_atom_in_ranges_from_the_fermi_level": {"−1.5 to 0 eV": 1.56, "−0.3 to 0 eV": 0.54, "0 to 0.3 eV": 0.54, "0 to 1.5 eV": 0.58}, "shares_at_the_fermi_level_percent": {"Ni 3d": 39, "Ga 4p": 25, "Sr 4d": 21, "Ga 4s": 2, "the rest": 13}, "states_at_the_fermi_level_per_eV_per_atom_of_its_element": {"Sr 4d": 0.35, "Ni 3d": 0.49, "Ga 4s": 0.045, "Ga 4p": 0.64}}, "ground_state": {"method": "r²SCAN", "program": "our DFT code", "energy_above_hull_meV_per_atom": 40, "magnetic_order": "none"}, "notes_on_the_results": {"notes": ["Within 1.5 eV of the Fermi level the density of states, per eV and atom and averaged over about 0.1 eV, is highest (3.38) at −1.40 eV. It stays above half of that from −2.23 to −0.78 eV, which reaches beyond those 1.5 eV. Within 1.5 eV of the Fermi level it is lowest (0.50) at +0.95 eV."]}, "run_times": {"this_property": ["Our DFT code, r²SCAN single point with density of states, 2 runs (9 atoms, 405 k-points, 2,312-point k-mesh for the density of states): 45 to 56 s each on 16 vCPUs.", "Of these, the runs added for the analysis of the shells (methods run: r²SCAN) used 15 vCPU-minutes.", "Of these, the runs added for the analysis of the Fermi level (methods run: r²SCAN) used 12 vCPU-minutes.", "A calculation may also rest on runs that weren't added for it."]}}